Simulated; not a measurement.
{"formula": "Ca3MgBr2Cl6", "space_group": "C2/m", "property": "band gap", "method": {"name": "HSE06, without phonons or spin–orbit coupling, but for the values that name the coupling", "program": "dft"}, "values": {"band_gap_eV": 5.89, "gap_type": "direct", "valence_top_at": "Γ", "conduction_bottom_at": "Γ", "least_direct_gap_eV": 5.89, "band_gap_with_spin_orbit_eV": 5.83}, "structure": {"cell": {"a": 13.63, "b": 7.831, "c": 6.094, "beta": 92.88}, "sites": [["Ca", "2a", 0, 0, 0], ["Ca", "4f", 0.25, 0.25, 0.5], ["Mg", "2d", 0, 0.5, 0.5], ["Br", "4i", 0.1817, 0, 0.7924], ["Cl", "4i", 0.3421, 0, 0.2788], ["Cl", "8j", 0.0728, 0.2621, 0.2673]], "relaxed_in": "r²SCAN+rVV10", "starting_structure": "a calculated one from the Alexandria database"}, "ground_state": {"method": "r²SCAN+rVV10", "program": "dft", "energy_above_hull_meV_per_atom": 37, "band_gap_eV": 5.07, "magnetic_order": "none"}, "notes_on_the_results": {"notes": ["The gap with spin–orbit coupling is HSE06's, less the 0.06 eV that the coupling takes from the gap in r²SCAN on this structure."], "on_the_method": {"known_error": "In our tests on ten ionic halides to which it gave 4 to 6 eV, HSE06 was 1.1 to 2.6 eV narrower than the measured band gap."}}, "run_times": {"this_property": ["HSE06 single point with band energies (12 atoms, 18 k-points, bands at 5 k-points): 20 s on 16 vCPUs (Intel Xeon).", "r²SCAN single point, 2 runs (12 atoms): 8 s (30 k-points) and 15 s (120 k-points) on 4 vCPUs (Intel Xeon).", "r²SCAN single point with band energies (12 atoms, 30 k-points, bands at 91 k-points): 13 s on 16 vCPUs (Intel Xeon).", "r²SCAN single point with band energies (12 atoms, 30 k-points, bands at 5 k-points): 9 s on 4 vCPUs (Intel Xeon).", "r²SCAN+SOC single point with band energies (12 atoms, 30 k-points, with a search for the band edges over many further k-points): 22 s on 16 vCPUs (Intel Xeon).", "Together these used 17 vCPU-minutes.", "Of these, the runs added for a study of the band edges with spin–orbit coupling (methods run: r²SCAN, r²SCAN+SOC) used 11 vCPU-minutes.", "A calculation may also rest on runs that weren't added for it."]}}